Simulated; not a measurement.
{"formula": "Sr3Ir2Sn4", "space_group": "C2/m", "property": "orbital make-up of the electronic states", "method": {"name": "r²SCAN, with Löwdin's projections of the states", "program": "our DFT code", "known_error": "In our tests on 61 crystals, our DFT code and VASP agreed within 0.05 eV on a centre and 1 point on a share nine times in ten, but another choice of orbitals often changes a share by 10 to 60% of itself, and typically moves a centre by 0.1 eV, or by 0.3 for an early metal's d and 0.7 for a metal's p."}, "notes": ["Our DFT code projects the states on free atoms' orbitals, made orthogonal by Löwdin's method, and our own script averages over energy, so counts and shares are approximate.", "A shell's centre is the mean energy of the middle 80% of its filled states, over all its element's atoms, and its marks are the means around their 10% and 90% points. Its count includes its share of the bonds, so a formally empty shell has one too.", "Energies are from the Fermi level, and states are counted down to −12 eV, or −17 for Sn 5s and Sn 5p. A shell may have gaps between its marks, so its centre is a mean and needn't be a level. Weight in a distant band can pull a mark far out, and the centre too.", "Densities of states are of both spins, and are converged to about 5%, except beside narrow peaks and in dips. Those at the Fermi level are averaged over about 0.1 eV, so beside a steep edge they take in its tail.", "The rest of the states lies in shells that aren't named, such as most elements' outer s, or in no orbital, as between the atoms. Most metals' empty p shells aren't projected on, so their neighbours' counts and shares take in part of that weight.", "The empty d shell of Sr is projected on for the shares, and not for the counts.", "The d shell of Sr is wide enough to take in part of the neighbours' states, so its weight at the Fermi level can be too high.", "These states are calculated without spin–orbit coupling, which would split Ir 5d and Sn 5p."], "structure": {"cell": {"a": 11.948, "b": 4.727, "c": 8.961, "beta": 104.25}, "sites": [["Sr", "2a", 0, 0, 0], ["Sr", "4i", 0.388, 0, 0.3084], ["Ir", "4i", 0.3009, 0, 0.6267], ["Sn", "4i", 0.11, 0, 0.402], ["Sn", "4i", 0.2855, 0, 0.9138]], "relaxed_in": "r²SCAN", "starting_structure": "a calculated one from the Alexandria database"}, "values": {"filled_shells": {"Ir 5d": {"electrons_per_atom": 8.3, "centre_eV": -2.46, "lower_mark_eV": -4.1, "upper_mark_eV": -1.0}, "Sn 5s": {"electrons_per_atom": 1.6, "centre_eV": -7.53, "lower_mark_eV": -9.0, "upper_mark_eV": -3.2}, "Sn 5p": {"electrons_per_atom": 3.1, "centre_eV": -2.57, "lower_mark_eV": -5.1, "upper_mark_eV": -0.6}}, "states_at_the_fermi_level_per_eV_per_atom": 0.51, "mean_states_per_eV_per_atom_in_ranges_from_the_fermi_level": {"−1.5 to 0 eV": 0.58, "−0.3 to 0 eV": 0.51, "0 to 0.3 eV": 0.42, "0 to 1.5 eV": 0.47}, "shares_at_the_fermi_level_percent": {"Sn 5p": 35, "Sr 4d": 29, "Ir 5d": 26, "Sn 5s": 3, "the rest": 7}, "states_at_the_fermi_level_per_eV_per_atom_of_its_element": {"Sr 4d": 0.45, "Ir 5d": 0.59, "Sn 5s": 0.04, "Sn 5p": 0.4}}, "ground_state": {"method": "r²SCAN", "program": "our DFT code", "energy_above_hull_meV_per_atom": 48, "magnetic_order": "none"}, "notes_on_the_results": {"notes": ["Within 1.5 eV of the Fermi level the density of states, per eV and atom and averaged over about 0.1 eV, is highest (0.81) at the lower end of that range. Within 1.5 eV of the Fermi level it is lowest (0.39) at +0.15 eV."]}, "run_times": {"this_property": ["Our DFT code, r²SCAN single point with density of states, 2 runs (9 atoms, 256 k-points, 1,800-point k-mesh for the density of states): 47 to 51 s each on 16 vCPUs (AMD EPYC).", "Of these, the runs added for the analysis of the shells (methods run: r²SCAN) used 14 vCPU-minutes.", "Of these, the runs added for the analysis of the Fermi level (methods run: r²SCAN) used 13 vCPU-minutes.", "A calculation may also rest on runs that weren't added for it."]}}